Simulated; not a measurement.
{"formula": "Ta4NbRh5", "space_group": "P4/mmm", "property": "optical response and colour of a metal", "method": {"name": "r²SCAN", "program": "dft", "known_error": "In our tests on 21 metals, its reflectance near 633 nm missed the measured one by 4 percentage points in the median, but by 19 to 28 in copper, TiN and AuAl₂, and in an earlier test by 38 in VN."}, "notes": ["The spectrum is that of independent particles, without local fields or spin–orbit coupling. The free electrons' damping isn't calculated, but taken as 0.1 eV. The transitions between bands are smeared by 0.1 eV, and their lifetimes, which would smooth peaks and dips, are left out.", "A reflectance is a flat surface's at normal incidence, and the colour is that of its mirror reflection in daylight. They and ε are means over polarisations. The film is free-standing and has that mean ε, and the sunlight is AM1.5G. The sphere is far smaller than the wavelength, and a value for a range is a mean over photon energy. The dip is the lowest clear local minimum from 390 to 750 nm, and its place is only rough.", "The lowest plasmon is taken as the first energy at which ε₁ rises through zero with an ε₂ under 2, or under 5 if that zero is sharp. The strongest peak of energy loss can lie far higher. Over 8 eV ε₁ often grazes zero, so the plasmon can be many eV wide, and another zero could have counted. Its energy hasn't been tested against measurement."], "values": {"unscreened_plasma_energy_of_free_electrons_eV": 7.11, "least_unscreened_plasma_energy_over_polarisations_eV": 6.83, "polarisation_of_plasmon_and_onset": "none, as they are those of the mean ε", "lowest_plasmon_eV": 10.19, "interband_onset_eV": null, "reflectance_percent": {"450 nm": 58, "550 nm": 60, "633 nm": 55, "650 nm": 54}, "permittivity_at_633_nm": {"ε1": 7.6, "ε2": 29}, "dip_in_reflectance": {"wavelength_nm": 740, "reflectance_percent": 50}, "interband_ε2": {"0.5 eV": 41, "0.75 eV": 25, "1 eV": 19, "1.25 eV": 17, "1.5 eV": 16, "2 eV": 29, "3 eV": 19, "5 eV": 13}, "colour_CIELAB": {"L*": 81, "a*": -4, "b*": 1, "C*": 4}, "sunlight_absorbed_by_an_opaque_piece_percent": 35, "daylight_through_a_10_nm_film_percent": 14, "width_of_hyperbolic_range_eV": 0.0, "absorption_of_a_small_sphere_in_water_um2_per_um3": {"400 to 700 nm": 11, "700 to 1350 nm": 6.0}, "mean_interband_ε2_from_800_to_2500_nm": 22}, "structure": {"cell": {"a": 2.857, "c": 19.133}, "sites": [["Ta", "2g", 0, 0, 0.2002], ["Ta", "2g", 0, 0, 0.4001], ["Nb", "1a", 0, 0, 0], ["Rh", "1d", 0.5, 0.5, 0.5], ["Rh", "2h", 0.5, 0.5, 0.1016], ["Rh", "2h", 0.5, 0.5, 0.3002]], "relaxed_in": "r²SCAN", "starting_structure": "a calculated one from the Alexandria database"}, "ground_state": {"method": "r²SCAN", "program": "dft", "energy_above_hull_meV_per_atom": 27, "magnetic_order": "none"}, "notes_on_the_results": {"notes": ["The free electrons' plasma energy is 7.11 eV (7.3 across c and 6.8 along c). The mean ε₁ first rises through zero at 1.54 eV, but with an ε₂ of 18 that is too damped to count as a plasmon. The lowest zero that is sharp, or has little loss, is the plasmon at 10.19 eV.", "Up to 8 eV, the mean ε₂ of the transitions between bands has a local peak of 31 at 2.2 eV. It is already over 1 at 0.3 eV, the lowest energy that is looked at, so no onset is given. A clear window, in which it stays under 1 just above the plasmon, is looked for only where the plasmon lies under 5 eV.", "At 633 nm, by axis, ε is 7.8 + 35i across c and 7.3 + 16i along c. Depending on the polarisation, it reflects 60% across c and 45% along c, a contrast of 14 points by the unrounded values.", "Between 0.5 and 5 eV, a small sphere of it in water absorbs with its most prominent peak at 1.52 eV, where its cross-section for each volume is 10 μm² per μm³ and ε is −4.3 + 10i for the polarisation that absorbs most. By 5 eV that cross-section has risen further, to 44. The sphere's plasmon needs ε₁ near −3.5 and a small ε₂.", "From 3.16 eV to 4.79 eV, ε₁ is negative for one polarisation and positive for another, and that is the widest of several such stretches. But to count as hyperbolic it has to be larger in size than ε₂ in both, and no such range is 0.05 eV wide. Within that stretch it comes nearest at 3.80 eV, where ε is −5.5 + 14i across c and 4.6 + 14i along c."]}, "run_times": {"this_property": ["r²SCAN single point with independent-particle optics (10 atoms, 484 k-points, 242-point k-mesh for the optics, 178 bands, k·p interpolation between the k-points): 2.7 min on 4 vCPUs (AMD EPYC)."]}}